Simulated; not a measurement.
{"formula": "NiGa2S4", "space_group": "P-3m1", "property": "electric field gradients and quadrupole couplings", "method": {"name": "r²SCAN+rVV10", "program": "our DFT code", "known_error": "In our tests on 74 crystals, none a known magnet or with a U, 83 quadrupole couplings lay typically 10% from the measured ones, but small ones can be far off, and in four salts with nearly degenerate d orbitals Fe's Mössbauer splittings were mostly 1.6 to 3 times too large."}, "notes": ["The gradients are for atoms at rest. Vzz is the tensor's principal value of largest size. A coupling is the size of eQVzz/h, for the isotope's tabulated quadrupole moment Q (Stone, IAEA, INDC(NDS)-0833, 2021). A site's number counts its element's sites in the structure's order.", "The gradient at Ni is less sure than the known error says. In our repeats of gradients over 0.3 × 10²¹ V/m² that passed our other checks, our DFT code's and VASP's sizes differed by over a quarter at 17 of 48 sites of Ni and 12 of 44 of Ir, against 4% of all others.", "The remaining notes are on the crystal's structure and ground state.", "Without a U, the gap in r²SCAN+rVV10 of a compound with moments on an open d shell can be several times too narrow.", "r²SCAN+rVV10 can choose the wrong magnetic order, or give one to a crystal that really has none."], "caution": "The crystal's structure or ground state is in some doubt; see the notes after the results.", "values": {"sites": {"Ni": {"Vzz_1e21_V_per_m2": 1.68, "asymmetry": 0.29, "isotope": "61Ni", "quadrupole_coupling_size_MHz": 6.6, "highest_NQR_line_MHz": 3.35}, "Ga": {"Vzz_1e21_V_per_m2": -7.04, "asymmetry": 0.02, "Vzz_axis": "along c (towards a neighbouring S)", "isotope": "69Ga", "quadrupole_coupling_size_MHz": 29.1, "highest_NQR_line_MHz": 14.5}, "S1": {"Vzz_1e21_V_per_m2": 10.3, "asymmetry": 0.04, "isotope": "33S", "quadrupole_coupling_size_MHz": 17.4, "highest_NQR_line_MHz": 8.68}, "S2": {"Vzz_1e21_V_per_m2": -7.28, "asymmetry": 0.03, "isotope": "33S", "quadrupole_coupling_size_MHz": 12.2, "highest_NQR_line_MHz": 6.11}}}, "structure": {"cell": {"a": 3.612, "c": 12.022}, "sites": [["Ni", "1a", 0, 0, 0], ["Ga", "2d", "1/3", "2/3", 0.2818], ["S", "2d", "1/3", "2/3", 0.0991], ["S", "2d", "1/3", "2/3", 0.6327]], "relaxed_in": "r²SCAN+rVV10", "starting_structure": "a calculated one from the Materials Project"}, "ground_state": {"method": "r²SCAN+rVV10", "program": "our DFT code", "energy_above_hull_meV_per_atom": 0, "magnetic_order": "antiferromagnetic"}, "notes_on_the_results": {"notes": ["By Löwdin's projections, Ga's p orbital along the axis of Vzz holds 0.60 electrons, and the two across it 0.54 each on average. These counts move charge from anions to cations, so they compare only between sites with like neighbours, and to about 0.03 electron. So small an imbalance says little about the gradient.", "The gradients are those of the magnetic state, whose order, uneven filling of the orbitals or slight distortion can give a site a gradient or an asymmetry that the structure's symmetry forbids. Where it makes a site's atoms differ, the largest is given. Vzz runs from −7.04 to −6.72 at Ga. An NQR line leaves out the hyperfine field of that order, which would split it.", "The remaining notes are on the crystal's structure and ground state.", "Learned potentials relaxed some other structures of this formula and put them higher, and DFT didn't calculate them, so one may still be lower.", "In rougher runs, whose k-points may differ, another magnetic order has nearly the lowest one's energy, and a gap in r²SCAN+rVV10 that is about 0.4 eV wider.", "In its magnetic order, a distortion shifts atoms by up to 0.02 Å, which is averaged out in the structure that is given."]}, "run_times": {"this_property": ["Our DFT code, r²SCAN+rVV10 single point with electric field gradients (28 atoms, 144 k-points, spin-polarised): 62 s on 16 vCPUs (Intel Xeon).", "Our DFT code, r²SCAN+rVV10 single point (28 atoms, 144 k-points, spin-polarised): 63 s on 16 vCPUs (AMD EPYC).", "Together these used 33 vCPU-minutes."]}}